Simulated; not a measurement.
{"formula": "Nb4W5", "space_group": "I4/mmm", "property": "Bader charges", "method": {"name": "r²SCAN, with Bader's analysis of the density", "program": "our DFT code", "known_error": "In our tests on over 100 crystals, our DFT code's and VASP's mean charges of an element differed by 0.01 e in the median, and by about 0.3 e at most, in perchlorates, where our DFT code's match a calculation with all the electrons."}, "notes": ["Sites are numbered by element in the order of the structure's list, and are given only where an element's atoms differ by 0.05 e or more.", "A Bader charge is not an oxidation state: in a salt it's usually smaller, and in an alloy it also counts how the atoms share the space.", "Our own script averages the atoms' charges, and gives any maximum of the density on a bond between two like atoms of a non-metal or metalloid to those atoms.", "Electrons between the atoms, as in an electride, count as an atom's unless the density has a maximum there.", "The values leave out spin–orbit coupling."], "structure": {"cell": {"a": 9.678, "c": 3.205}, "sites": [["Nb", "8i", 0.3279, 0, 0], ["W", "2a", 0, 0, 0], ["W", "8h", 0.334, 0.334, 0]], "relaxed_in": "r²SCAN", "starting_structure": "a calculated one from the Alexandria database"}, "values": {"mean_charges_e": {"Nb": 0.45, "W": -0.36}, "charges_of_unlike_sites_e": {"W1": -0.17, "W2": -0.41}, "mean_basin_volumes_Å3": {"Nb": 15.3, "W": 17.8}}, "ground_state": {"method": "r²SCAN", "program": "our DFT code", "energy_above_hull_meV_per_atom": 19, "magnetic_order": "none"}, "run_times": {"this_property": ["Our DFT code, r²SCAN single point with Bader charges (9 atoms, 648 k-points): 47 s on 4 vCPUs (AMD EPYC)."]}}